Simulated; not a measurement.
{"formula": "Sc3V2Si3", "space_group": "P6_3/mcm", "property": "electric field gradients and quadrupole couplings", "method": {"name": "r²SCAN", "program": "dft", "known_error": "In our tests on 74 crystals, none a known magnet or with a U, 83 quadrupole couplings lay typically 10% from the measured ones, but small ones can be far off, and in four salts with nearly degenerate d orbitals Fe's Mössbauer splittings were mostly 1.6 to 3 times too large."}, "notes": ["The gradients are for atoms at rest. Vzz is the tensor's principal value of largest size. A coupling is the size of eQVzz/h, for the isotope's tabulated quadrupole moment Q (Stone, IAEA, INDC(NDS)-0833, 2021)."], "caution": "Some of these results are doubtful; see the notes after them.", "values": {"sites": {"Sc": {"Vzz_1e21_V_per_m2": -1.52, "asymmetry": 0.13, "isotope": "45Sc", "quadrupole_coupling_size_MHz": 8.08, "highest_NQR_line_MHz": 1.73}, "V": {"Vzz_1e21_V_per_m2": -2.97, "asymmetry": 0.08, "Vzz_axis": "along c (towards a neighbouring V)", "isotope": "51V", "quadrupole_coupling_size_MHz": 3.74, "highest_NQR_line_MHz": 0.801}, "Si": {"Vzz_1e21_V_per_m2": 3.47, "asymmetry": 0.22}}}, "structure": {"cell": {"a": 7.668, "c": 5.23}, "sites": [["Sc", "6g", 0.2448, 0, 0.25], ["V", "4d", "1/3", "2/3", 0], ["Si", "6g", 0.5977, 0, 0.25]], "relaxed_in": "r²SCAN", "starting_structure": "a calculated one from the Materials Project"}, "ground_state": {"method": "r²SCAN", "program": "dft", "energy_above_hull_meV_per_atom": 25, "magnetic_order": "antiferromagnetic"}, "notes_on_the_results": {"notes": ["Among the atoms of V, Vzz lies along 2 different directions.", "By Löwdin's projections, V's d orbitals hold 3.94 electrons, and dxy + dx²−y² − (dxz + dyz)/2 − dz² is −0.09, with z along the axis of Vzz. These counts move charge from anions to cations, so they compare only between sites with like neighbours, and to about 0.03 electron. A positive imbalance makes Vzz more positive, but uneven p orbitals, which aren't counted, often outweigh it.", "At Sc and Si, a coarser mesh of k-points may change the gradient by up to a quarter, or by 0.04 × 10²¹ V/m² where it is small.", "The gradients are those of the magnetic state, whose order, uneven filling of the orbitals or slight distortion can give a site a gradient or an asymmetry that the structure's symmetry forbids. Where it makes a site's atoms differ, the largest is given. Vzz runs from −1.52 to −1.07 at Sc and from +2.95 to +3.47 at Si. An NQR line leaves out the hyperfine field of that order, which would split it.", "The remaining notes are on the crystal's structure and ground state.", "Only some starts reach its moments, and DFT often gives such a metal moments that the real one lacks, so this one's may not be real.", "In its magnetic order, a distortion shifts atoms by up to 0.01 Å, which is averaged out in the structure that is given."]}, "run_times": {"this_property": ["r²SCAN single point with electric field gradients, 2 runs (32 atoms, spin-polarised): 49 s (96 k-points) and 61 s (192 k-points) on 16 vCPUs (AMD EPYC).", "r²SCAN single point (32 atoms, 180 k-points, spin-polarised): 87 s on 16 vCPUs (Intel Xeon).", "Together these used 53 vCPU-minutes."]}}